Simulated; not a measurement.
{"property": "capture of carriers at a defect's level", "host": "α-quartz SiO₂", "formula": "SiO2", "space_group": "P3_221", "defect": "C on a site of O next to an interstitial Na", "symbol": "C_O–Na_i", "level": "(+1/0)", "method": "Every value is calculated by DFT, and not measured, in our plane-wave PAW DFT code. Each is under its method's name: the screened hybrid HSE06; DD-r²SCAN, which is r²SCAN with a share of 1/ε∞ = 0.417 of unscreened exact exchange; the middle-range hybrid HISS; or plain r²SCAN, whose gap is too narrow. The cell has 144 sites, on r²SCAN's lattice, with one mean-value k-point and smooth cutoffs centred on 510 eV (HSE06 and HISS) and 540 eV (DD-r²SCAN and r²SCAN). Each charge's start came from a search of many sites, shapes and spins in r²SCAN and HSE06, on an earlier build. HSE06 relaxed those starts. To find two states that a downhill path joins, one charge's structure is then given the other charge and relaxed. Each method relaxed both states at those spins, and followed each along the line through the minima, with closed shells kept unpolarised. Lower electronic states were searched for at both minima's structures, and not at the other points. The points take a looser SCF tolerance than the default, which moved a test's energy by under 0.2 meV. Where the carrier leaves its orbital on the defect, the difference of the two curves is extended as a straight line. Levels have Kumagai and Oba's correction (Phys. Rev. B 89, 195205), and count from that method's own band edges. The ions beyond the cell are added, as a second vibration that a point charge displaces, to the relaxation energies, Huang–Rhys factors, light, barriers and cross-sections. Cross-sections follow Alkauskas, Yan and Van de Walle (Phys. Rev. B 90, 075202), on each method's anharmonic curves. All take HSE06's electron–phonon coupling with the bands within 26 meV of the edge, uncorrected for the cell's charge, and a point charge's Sommerfeld factor at HSE06's harmonic mean mass. That analysis is by our own code. There is no spin–orbit coupling, dispersion term, vibrational entropy or narrowing of the gap by vibrations.", "lab_check": {"result": "This kind missed most of the marks that were set before it was compared with measurements. Only its levels passed. The figures are HSE06's, mostly for Si, Ge and GaN, and no gate oxide or silicon nitride was checked.", "levels": "Passed in HSE06 and DD-r²SCAN, and missed in the other two. 55 of 57 were found, and missed by 0.13 eV on average (10% of the gap), and by up to 0.67. DD-r²SCAN's missed by 0.13, HISS's by 0.18 and r²SCAN's by 0.28. Differences within a host missed by 0.14 eV, which is 90% of their mean size, though those over 0.2 eV had the right sign in 93% of pairs. The only three in oxides (Ga₂O₃ and ZnO) were all about 0.4 eV too shallow (34 to 71% of their depth). HSE06's gaps of GaN and AlN are 8% too narrow, and the other hybrids' 5 to 16% too wide. Oxides' gaps may be further off.", "relaxation_energies": "Missed. 20 were too large by 0.17 eV on average (53% of the measured mean), as an offset and not a factor, and the other hybrids' were larger still. In GaN about 0.07 eV of that comes from how the measured ones are defined. Changes within a host were good to 28%, and those over 0.1 eV had the right sign in 96% of pairs. Ten phonon energies were 37% too low, largely as they leave out the ions beyond the cell.", "light": "Missed. All 16 energies were too low, by 0.45 eV on average (17%; DD-r²SCAN's missed by 12% and HISS's by 11%) and by up to 1.3 in ZnO, though changes over 0.2 eV within a host all had the right sign. Ten widths in GaN were within 11% on average, but their order was unreliable.", "cross_sections": "Missed badly. 30 of 44 got a value. The 16 that release under three times their relaxation energy were off by a median factor of 10, and by up to 10⁵. The other 14 were off by a median factor of about 6,000, and by up to 10¹⁰ or more, nearly all too low, as were all 7 at attractive centres.", "barriers": "Missed. The cross-sections' own had a value for only 11, which missed by 0.02 eV on average, or as much as their size. Of the 16 classical barriers on the curves, 8 were under 0.1 eV, and the rest were 0.12 to 2.3 eV. So a high barrier or a small cross-section here doesn't show that the real capture is slow."}, "known_error": "A random sample, of 69 levels of 25 defects, was repeated in HSE06 in a cell about twice as large, at one k-point. In gaps over 2 eV the levels moved by 0.3% of the gap on average, the relaxation energies by 1.5% of their mean and the barriers by 5% of theirs. In narrower gaps those were 1.3%, 7% and 27%, the last mostly in a few cases. Cross-sections typically moved under twofold, but at worst by over 10⁵ (in Ge). By the later, fuller set of those repeats, about one in nine distances between the minima, and one in seven Huang–Rhys factors, moved by 10% or more. Searching 26 crossings in all coordinates changed their barriers by about 20% of their mean, and lowered 5 by over 0.1 eV. In a small cell, VASP's HSE06 repeated 172 sums of the two relaxation energies to 0.3% of their mean in the wider gaps, and to 0.5% in the narrower. In one more it ended in another electronic state, and was 55% higher. A barrier that rests on an extended curve is rough. Searching 61 defects again, with three times the random moves, found a lower state at 7 of their 183 stable charges (4%).", "definitions": "Q is the mass-weighted distance along the straight line from the higher charge's minimum (x = 0) to the lower's (x = 1). A charge's relaxation energy is its energy at the other's structure above its own minimum. Its phonon energy is from the cell's curvature along Q about that minimum, and its Huang–Rhys factor counts the phonons in its relaxation. A barrier on the curves is the least classical energy at which the two states meet, with the carrier at its band's edge. Tunnelling or a crossing off the line can make a real activation energy far lower, and a repulsive centre's field adds to it. Marcus's is (released − λ)²/4λ, for the mean relaxation energy λ, where the two are within twofold. A capture is inverted if it releases more than the final charge's relaxation energy. Light's energies are vertical ones, between the level and that band's edge. They're given where they lie in the gap and both charges keep the carrier on the defect, and don't show that it glows. A width is at half height, for a Gaussian. It takes one vibration along the line for all those in the cell, and so is narrower than they would give wherever soft and stiff ones both take part. A cross-section is for direct capture by many phonons alone, into one final structure, and is the coefficient over √(3kT/m), with the density-of-states mass. It leaves out capture through excited or hydrogen-like states, other vibrations, Auger capture and light, so a real one can be far larger. The carrier is taken to be in its band, though many oxides trap holes by themselves. A host's atom between the sites, with an empty site beside it, has sometimes just swung aside by about 1 Å, with its bonds whole. A small v is a vacancy.", "notes_with_values_in_HSE06_unless_they_name_another_method": ["Some of these results are doubtful; see the notes after them."], "band_gap_eV": {"HSE06": 7.82, "DD-r²SCAN": 10.58, "HISS": 8.97, "r²SCAN": 6.61}, "level_above_valence_band_eV": {"HSE06": 3.74, "DD-r²SCAN": 5.57, "HISS": 4.55, "r²SCAN": 2.87}, "distance_between_the_minima_u½Å": {"HSE06": 10.27, "DD-r²SCAN": 10.61, "HISS": 10.48, "r²SCAN": 10.33}, "longest_move_of_an_atom_Å": {"HSE06": 1.47, "DD-r²SCAN": 1.5, "HISS": 1.47, "r²SCAN": 1.49}, "part_of_each_relaxation_energy_from_ions_beyond_the_cell_eV": 0.33, "states": [{"charge": 1, "net_spin_μB": 2, "structure_in_HSE06": "One C lies 0.59 Å from a 2-fold site of O, with 2 Si at 1.81 Å and 1 Na at 2.34 Å. Those two atoms are 2.34 Å apart.", "relaxation_energy_eV": {"HSE06": 1.07, "DD-r²SCAN": 1.1, "HISS": 1.11, "r²SCAN": 1.01}, "phonon_energy_meV": {"HSE06": 15, "DD-r²SCAN": 16, "HISS": 15, "r²SCAN": 15}, "Huang_Rhys_factor": {"HSE06": 50.0, "DD-r²SCAN": 52.0, "HISS": 53.0, "r²SCAN": 46.0}}, {"charge": 0, "net_spin_μB": 1, "structure_in_HSE06": "One Na lies between the sites, with 5 O at 2.20 to 2.59 Å, 1 C at 2.37 Å and 2 Si at 2.78 to 2.84 Å. One C lies on a 2-fold site of O, with 2 Si at 1.74 Å and 1 Na at 2.37 Å. Those two atoms are 2.37 Å apart.", "relaxation_energy_eV": {"HSE06": 1.39, "DD-r²SCAN": 1.45, "HISS": 1.43, "r²SCAN": 1.4}, "phonon_energy_meV": {"HSE06": 16, "DD-r²SCAN": 16, "HISS": 16, "r²SCAN": 16}, "Huang_Rhys_factor": {"HSE06": 70.0, "DD-r²SCAN": 72.0, "HISS": 72.0, "r²SCAN": 69.0}}], "electron_capture": {"reaction": "C_O–Na_i(+1) + e⁻ → C_O–Na_i(0)", "centre": "attractive", "energy_released_eV": {"HSE06": 4.08, "DD-r²SCAN": 5.01, "HISS": 4.42, "r²SCAN": 3.74}, "barrier_rests_on_an_extended_curve_in": "HSE06, DD-r²SCAN and HISS", "barrier_on_the_curves_eV": {"HSE06": "over 2.5", "DD-r²SCAN": "over 2.5", "HISS": "over 2.5", "r²SCAN": "not found, as too few points count"}, "Marcus's_barrier_eV": {"HSE06": 1.65, "DD-r²SCAN": "over 2.5", "HISS": 1.95, "r²SCAN": 1.34}, "emitted_light_eV": {"HSE06": 2.69, "DD-r²SCAN": 3.56, "HISS": 2.99, "r²SCAN": 2.34}, "its_width_at_0_K_eV": {"HSE06": 0.51, "DD-r²SCAN": 0.51, "HISS": 0.51, "r²SCAN": 0.5}, "absorbed_light_that_frees_the_carrier_eV": {"HSE06": 5.15, "DD-r²SCAN": 6.11, "HISS": 5.54, "r²SCAN": 4.75}, "doubts_on_the_cross_section": "An attractive centre often captures much faster through its hydrogen-like states.", "direct_multiphonon_cross_section_at_300_K_cm²": {"HSE06": "under 1e-24", "DD-r²SCAN": "under 1e-24", "HISS": "under 1e-24"}, "in_HSE06": {"coupling_eV_per_u½Å": 0.024, "coupling_taken_at": "C_O–Na_i(0)", "Sommerfeld_factor_at_300_K": 25.0}}, "hole_capture": {"reaction": "C_O–Na_i(0) + h⁺ → C_O–Na_i(+1)", "centre": "neutral", "energy_released_eV": {"HSE06": 3.74, "DD-r²SCAN": 5.57, "HISS": 4.55, "r²SCAN": 2.87}, "barrier_on_the_curves_eV": {"HSE06": "over 2.5", "DD-r²SCAN": "over 2.5", "HISS": "over 2.5"}, "Marcus's_barrier_eV": {"HSE06": 1.29, "DD-r²SCAN": "over 2.5", "HISS": 2.1, "r²SCAN": 0.58}, "emitted_light_eV": {"HSE06": 2.68, "DD-r²SCAN": 4.47, "HISS": 3.43, "r²SCAN": 1.86}, "its_width_at_0_K_eV": {"HSE06": 0.49, "DD-r²SCAN": 0.49, "HISS": 0.49, "r²SCAN": 0.49}, "absorbed_light_that_frees_the_carrier_eV": {"HSE06": 5.13, "DD-r²SCAN": 7.02, "HISS": 5.98, "r²SCAN": 4.26}, "doubts_on_the_cross_section": "In HSE06 the capture releases over three times its relaxation energy, where one vibration gives far too little, and other routes usually take over.", "direct_multiphonon_cross_section_at_300_K_cm²": {"HSE06": "under 1e-24", "DD-r²SCAN": "under 1e-24", "HISS": "under 1e-24", "r²SCAN": 2.1e-22}, "in_HSE06": {"coupling_eV_per_u½Å": 0.0062, "coupling_taken_at": "C_O–Na_i(+1)", "Sommerfeld_factor_at_300_K": 1.0}}, "agreement_between_methods": {"the_level_lies": {"in the gap's lower half": "HSE06 and r²SCAN", "in the gap's upper half": "DD-r²SCAN and HISS"}, "the_lower_barrier_on_the_curves_is": {"neither, within 0.05 eV or both too high": "HSE06, DD-r²SCAN and HISS"}, "the_electron's_capture_is": {"inverted": "HSE06, DD-r²SCAN, HISS and r²SCAN"}, "the_hole's_capture_is": {"inverted": "HSE06, DD-r²SCAN, HISS and r²SCAN"}, "range_of_λ_among_the_hybrids_as_percent_of_its_mean": 4}, "atoms_in_HSE06": {"orbital_that_takes_the_carrier": "By Löwdin's projections at x = 0.5 and one k-point, which can make like atoms differ, it has 77% on C1 (mostly p), and 0% on the half of the atoms that is furthest from the defect.", "bonds_and_near_distances_that_change_most_Å_from_+1_to_0": ["O4–Na1 2.586 → 4.019", "O6–Na1 4.007 → 2.592", "O3–Na1 2.510 → 3.703", "O5–Na1 3.499 → 2.410", "O1–Na1 2.181 → 2.385", "O2–Na1 2.430 → 2.261"], "columns": "atom | place at x = 0, in Å from the defect's middle | move to x = 1, in Å | moments at x = 0 and 1, in μB | Bader charges likewise", "nearest_atoms": ["Na1 | 1.05 0.44 -0.25 | -0.03 -0.04 -1.47 | 0.07 0.02 | 0.88 0.86", "C1 | -1.05 -0.44 0.25 | 0.55 0.31 -0.24 | 1.38 0.66 | -1.54 -2.20", "Si1 | -1.81 0.53 -1.07 | 0.07 -0.01 0.06 | 0.14 0.10 | 3.27 3.23", "Si2 | -0.20 -1.86 0.98 | 0.18 0.29 -0.12 | 0.15 0.09 | 3.27 3.24", "O1 | 2.85 1.68 -0.38 | -0.16 -0.21 0.00 | 0.00 0.00 | -1.68 -1.68", "O2 | -0.55 1.13 -1.94 | -0.42 0.12 -0.39 | 0.03 0.01 | -1.68 -1.69", "O3 | 1.29 -1.39 1.45 | 0.21 -0.04 0.01 | 0.02 0.00 | -1.68 -1.68", "O4 | 1.37 2.12 1.69 | 0.07 0.00 0.20 | 0.00 0.01 | -1.68 -1.68", "O5 | 1.45 2.19 -3.26 | -0.22 -0.09 -0.15 | 0.00 0.00 | -1.67 -1.68", "O6 | 1.47 -1.28 -3.85 | -0.07 0.07 0.13 | 0.00 0.00 | -1.67 -1.68"]}, "curves_in_HSE06": {"columns": "x | Q in u½Å | the cell's energy in eV above its own minimum, of C_O–Na_i(+1) | of C_O–Na_i(0). Brackets mark a point that the curve leaves out, as one charge's electrons are changing their state there or before it, and a dash one that wasn't obtained.", "points": ["-0.67 | -6.88 | 2.616 | –", "-0.52 | -5.39 | 1.437 | (3.489)", "-0.38 | -3.93 | 0.671 | (2.470)", "-0.20 | -2.10 | 0.158 | 1.619", "0.00 | 0.00 | 0.000 | 1.057", "0.10 | 1.03 | 0.026 | 0.881", "0.20 | 2.05 | 0.088 | 0.742", "0.30 | 3.08 | 0.170 | 0.624", "0.40 | 4.11 | 0.257 | 0.514", "0.50 | 5.14 | 0.339 | 0.405", "0.60 | 6.16 | 0.413 | 0.296", "0.70 | 7.19 | 0.481 | 0.190", "0.80 | 8.22 | 0.549 | 0.096", "0.90 | 9.24 | 0.628 | 0.027", "1.00 | 10.27 | 0.736 | 0.000", "1.20 | 12.37 | 1.132 | 0.161", "1.38 | 14.17 | 1.806 | 0.671", "1.52 | 15.60 | 2.696 | 1.448", "1.66 | 17.01 | 3.988 | 2.639"]}, "host_crystal": {"primitive_cell_Å": ["4.9192 0.0000 0.0000", "-2.4596 4.2602 0.0000", "0.0000 0.0000 5.4160"], "supercell_matrix": [[-2, 1, 0], [-2, -3, 0], [2, 1, 2]], "nearest_image_Å": 13, "means_over_directions_in_r²SCAN": {"optical_permittivity": 2.4, "static_permittivity": 4.5, "mean_longitudinal_optical_phonon_meV": 124}, "masses_of_one_band_and_valley_in_HSE06": {"electron": {"density_of_states": 0.49, "harmonic_mean": 0.49}, "hole": {"density_of_states": 4.2, "harmonic_mean": 3.0}}}, "notes_on_the_results": {"notes_with_values_in_HSE06_unless_they_name_another_method": ["This C_O–Na_i(0) lies 0.24 eV above the lowest that was found at that charge, and so is metastable. The level between the two charges' lowest states is at 3.51 eV from the valence band's edge.", "In the search for starts this pair at +1 lay above its separated parts at every Fermi level, so there it isn't bound, and would last only while they can't move.", "In HSE06, DD-r²SCAN, HISS and r²SCAN an atom moves by over 0.6 Å, so one straight vibration describes the change only roughly.", "A level that involves a strongly relaxed state can depend on the cell. "]}, "run_times": ["HSE06 relaxation and search for lower electronic states in our DFT code, 4 runs (145 atoms): 19 to 34 s each on one H100.", "HSE06 in our DFT code: both charges' relaxations, the points of both curves, and the searches for lower electronic states (145 atoms): 226 s on one H100.", "HSE06 relaxation of the perfect supercell, and band edges in the primitive cell, in our DFT code (144 atoms): 15 s on one H200.", "HSE06 electron–phonon couplings with the band edges in our DFT code (145 atoms): 149 s on one H100.", "DD-r²SCAN in our DFT code: both charges' relaxations, the points of both curves, and the searches for lower electronic states (145 atoms): 335 s on one H100.", "DD-r²SCAN relaxation of the perfect supercell, and band edges in the primitive cell, in our DFT code (144 atoms): 14 s on one H200.", "HISS in our DFT code: both charges' relaxations, the points of both curves, and the searches for lower electronic states (145 atoms): 328 s on one H100.", "HISS relaxation of the perfect supercell, and band edges in the primitive cell, in our DFT code (144 atoms): 24 s on one H200.", "r²SCAN in our DFT code: both charges' relaxations, the points of both curves, and the searches for lower electronic states (145 atoms): 1,064 s on 32 vCPUs (AMD EPYC 9755).", "r²SCAN relaxation of the perfect supercell, and band edges in the primitive cell, in our DFT code (144 atoms): 10 s on 32 vCPUs (AMD EPYC)."]}